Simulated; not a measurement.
{"formula": "Fe14CoGe", "space_group": "Cmmm", "property": "surface energy and work function", "of": {"face": "(1 1 0)", "terminations": ["Fe3Ge, with 4 Fe at 1.18 Å beneath it as cut", "4 Fe, with Fe3Co at 1.17 Å beneath it as cut"]}, "method": {"name": "r²SCAN on a slab", "program": "dft", "known_error": "In our r²SCAN tests on four faces of Fe and Ni, work functions were 0.25 to 1.0 eV too low, and Fe's mean surface energy matched measurement; other magnets' are untested."}, "notes": ["The slab was started in the crystal's magnetic order, and no other was tried at the face.", "The surface stress is rough: in our test on one face of a metal, it went from 0.8 to 1.9 N/m with the mesh and the thickness.", "The moments are sizes, for each element's outermost atoms, however deep those lie. Each is within a sphere whose radius is about 0.4 of its atom's shortest bond, so a change in that bond at the face changes the value by that alone.", "The cut breaks 57.4 Fe–Fe (2.48 to 2.90 Å), 12.5 Fe–Ge (2.48 to 2.83 Å), 2.5 Co–Ge (2.90 Å) and 2.5 Fe–Co (2.48 Å) bonds per nm², for the two new faces together.", "The slab's two sides differ, so its energy and stress are their means, and any pair of numbers is in the order of the terminations.", "The slab is bare and stoichiometric. A learned potential (PET-OMat) chose its cut and starting positions, from which r²SCAN relaxed it, with its middle held. A reconstruction may have been missed, and no other thickness was tried.", "The remaining notes are on the crystal's structure and ground state.", "r²SCAN puts the magnetic metals Cr, Fe and Co too low in energy beside many of their compounds, so one that has been made can seem unstable, most of all where that element is among its competing phases.", "r²SCAN can give a metal moments that are too large, or that the real one lacks, and can choose the wrong order."], "values": {"mean_surface_energy_J_per_m2": 2.4, "work_function_eV": [4.26, 4.0], "mean_tensile_surface_stress_averaged_over_directions_N_per_m": 2.3, "outer_atoms_move_out_from_slab_middle_A": [{"Fe": -0.1, "Ge": 0.09}, {"Fe": -0.07}], "moment_within_spheres_of_topmost_atoms_μB": [{"Fe": 2.97, "Co": 1.97}, {"Fe": 3.05, "Co": 1.97}], "their_moment_within_spheres_in_the_crystal_μB": [{"Fe": 2.78, "Co": 1.99}, {"Fe": 2.76, "Co": 1.99}]}, "structure": {"cell": {"a": 5.793, "b": 8.069, "c": 8.069}, "sites": [["Fe", "2a", 0, 0, 0], ["Fe", "2b", 0.5, 0, 0], ["Fe", "4e", 0.25, 0.25, 0], ["Fe", "4f", 0.25, 0.25, 0.5], ["Fe", "8n", 0, 0.247, 0.2508], ["Fe", "8o", 0.2568, 0, 0.2483], ["Co", "2c", 0.5, 0, 0.5], ["Ge", "2d", 0, 0, 0.5]], "relaxed_in": "r²SCAN", "starting_structure": "a calculated one from the Alexandria database", "slab": {"atoms": 48, "thickness_A": 14.1, "surface_cell": {"a": 4.97, "b": 8.07, "gamma": 90.0}}}, "ground_state": {"method": "r²SCAN", "program": "dft", "energy_above_hull_meV_per_atom": 14, "magnetic_order": "ferromagnetic"}, "notes_on_the_results": {"notes": ["Another cut of this face gives 2.48 J/m², as the mean of its two sides."]}, "run_times": {"this_property": ["The learned potential PET-OMat, first guess at the structure, which DFT may not use (16 atoms): 14 s on 4 vCPUs (AMD EPYC).", "The learned potential PET-OMat, screening and relaxations of candidate slabs, 3 runs (at most 96 atoms): from 36 s (1 face) to 1.9 min (12 faces) on 16 vCPUs (AMD EPYC), summing to 3.4 min.", "r²SCAN relaxation in a fixed cell, 3 runs (spin-polarised, cell with vacuum, 5 steps): from 1.9 min (32 atoms, 64 k-points) to 5.6 min (48 atoms, 32 k-points) on 16 vCPUs (AMD EPYC), summing to 13 min.", "r²SCAN single point, 5 runs (spin-polarised): from 46 s (16 atoms, 1,089 k-points) to 7.0 min (48 atoms, 66 k-points, cell with vacuum) on 16 vCPUs, summing to 16 min.", "r²SCAN single point (16 atoms, 1,078 k-points, spin-polarised): 3.0 min on 4 vCPUs (AMD EPYC 9R45).", "r²SCAN relaxation in a fixed cell (48 atoms, 40 k-points, spin-polarised, cell with vacuum, 5 steps): 3.0 min on 16 vCPUs (AMD EPYC).", "r²SCAN single point (48 atoms, 77 k-points, spin-polarised, cell with vacuum): 2.6 min on 16 vCPUs (AMD EPYC).", "Together these used 10 vCPU-hours.", "These runs were for 4 cuts of its faces together."]}}